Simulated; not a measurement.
{"formula": "RbTi3NbO9", "space_group": "Pmn2_1", "property": "effective masses", "method": {"name": "r²SCAN without spin–orbit coupling or phonons, as the bare bands' conductivity masses, averaged over each edge's carriers at 300 K", "program": "The DFT code and BoltzTraP2 26.3.1", "known_error": "We have no test on bands as narrow as its holes', whose masses depend strongly on the functional, and whose real carriers often hop as small polarons, while in our tests the electrons' masses of 12 semiconductors were 8% off HSE06's."}, "notes": ["A carrier's mass is the harmonic mean over directions.", "The distance to the next band is the least at one k-point, among the states within 0.1 eV of the edge.", "Values are capped at 50 mₑ. A heavier mass is only rough, and the interpolation's noise can make it far too light.", "Coordinates of k are in the reciprocal axes of the conventional cell.", "The remaining notes are on the crystal's structure and ground state.", "The gap in r²SCAN is typically 20 to 30% too narrow, by our tests."], "structure": {"cell": {"a": 3.801, "b": 6.398, "c": 14.993}, "sites": [["Rb", "2a", 0, 0.2164, 0], ["Ti", "2a", 0, 0.2363, 0.3747], ["Ti", "2a", 0, 0.6865, 0.2976], ["Ti", "2a", 0, 0.6972, 0.7156], ["Nb", "2a", 0, 0.2445, 0.6214], ["O", "2a", 0, 0.1746, 0.5008], ["O", "2a", 0, 0.3429, 0.2428], ["O", "2a", 0, 0.3519, 0.7627], ["O", "2a", 0, 0.5296, 0.3981], ["O", "2a", 0, 0.5419, 0.6077], ["O", "2a", 0, 0.7637, 0.8477], ["O", "2a", 0, 0.7568, 0.1544], ["O", "2a", 0, 0.9372, 0.3457], ["O", "2a", 0, 0.9452, 0.6631]], "relaxed_in": "r²SCAN", "starting_structure": "a calculated one from the Materials Project"}, "values": {"electron_mass_mₑ": 2.0, "electron_masses_by_direction_mₑ": {"along a": 0.94, "along b": 2.6, "along c": 22}, "electron_density_of_states_mass_mₑ": 2.9, "effective_density_of_conduction_states_at_300_K_per_cm3": 1.3e+20, "conduction_bottom_at": "Γ", "distance_to_the_next_conduction_band_eV": 0.0, "hole_mass_mₑ": 8.8, "hole_masses_by_direction_mₑ": {"along a": 3.2, "along b": 45, "along c": "over 50"}, "hole_density_of_states_mass_mₑ": 11, "effective_density_of_valence_states_at_300_K_per_cm3": 9e+20, "valence_top_at": "zone-boundary point k = (0.5, 0.5, 0)", "distance_to_the_next_valence_band_eV": 0.0}, "ground_state": {"method": "r²SCAN", "program": "dft", "energy_above_hull_meV_per_atom": 0, "magnetic_order": "none"}, "notes_on_the_results": {"notes": ["Holes, whose edge lies at the zone-boundary point k = (0.5, 0.5, 0): 3.23 mₑ along a, 45.1 along b and 120 along c, with a harmonic mean of 8.83. Their density-of-states mass, with all bands and valleys, is 10.9 mₑ. Two bands meet at the edge, to within 5 meV."]}, "run_times": {"this_property": ["r²SCAN single point with band energies, 5 runs (28 atoms, 24 k-points): from 15 s (bands at 36 k-points) to 2.0 min (bands at 320 k-points) on 16 vCPUs (Intel Xeon), summing to 6.1 min.", "r²SCAN single point with band energies (28 atoms, 24 k-points, bands at 1 k-point): 26 s on 4 vCPUs (Intel Xeon).", "BoltzTraP2, band interpolation and Boltzmann transport (28 atoms, 12 bands, 319 irreducible k-points): 5 s on 4 vCPUs (Intel Xeon).", "Together these used 1.7 vCPU-hours."]}}